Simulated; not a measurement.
{"formula": "KMgH2F", "space_group": "P4/mmm", "property": "effective masses", "method": {"name": "r²SCAN without spin–orbit coupling or phonons, as the bare bands' conductivity masses, averaged over each edge's carriers at 300 K", "program": "The DFT code and BoltzTraP2 26.3.1", "known_error": "In our tests against HSE06 with spin–orbit coupling, r²SCAN's mean masses were 8% off for the electrons of 12 semiconductors and 13% off for the holes of nine, which were mostly too light."}, "notes": ["A carrier's mass is the harmonic mean over directions.", "The distance to the next band is the least at one k-point, among the states within 0.1 eV of the edge.", "The remaining notes are on the crystal's structure and ground state.", "The gap in r²SCAN is typically 20 to 30% too narrow, by our tests."], "values": {"electron_mass_mₑ": 0.45, "electron_masses_by_direction_mₑ": {"in the ab plane": 0.38, "along c": 0.72}, "electron_density_of_states_mass_mₑ": 0.46, "effective_density_of_conduction_states_at_300_K_per_cm3": 7.8e+18, "conduction_bottom_at": "M", "distance_to_the_next_conduction_band_eV": 0.43, "hole_mass_mₑ": 0.76, "hole_masses_by_direction_mₑ": {"in the ab plane": 0.57, "along c": 2.1}, "hole_density_of_states_mass_mₑ": 0.85, "effective_density_of_valence_states_at_300_K_per_cm3": 2e+19, "valence_top_at": "Z", "distance_to_the_next_valence_band_eV": 2.61}, "structure": {"cell": {"a": 3.961, "c": 4.038}, "sites": [["K", "1a", 0, 0, 0], ["Mg", "1d", 0.5, 0.5, 0.5], ["H", "2e", 0, 0.5, 0.5], ["F", "1c", 0.5, 0.5, 0]], "relaxed_in": "r²SCAN", "starting_structure": "a calculated one, made by putting other elements into a structure from the Materials Project or the Crystallography Open Database and relaxing it with the learned potential PET-OMat"}, "ground_state": {"method": "r²SCAN", "program": "dft", "energy_above_hull_meV_per_atom": 19, "magnetic_order": "none"}, "run_times": {"this_property": ["r²SCAN single point with band energies, 6 runs (5 atoms, 128 k-points): from 3 s (bands at 120 k-points) to 10 s (bands at 320 k-points) on 4 vCPUs, summing to 42 s.", "BoltzTraP2, band interpolation and Boltzmann transport (5 atoms, 3 bands, 325 irreducible k-points): 25 s on 4 vCPUs (AMD EPYC).", "Together these used 4.5 vCPU-minutes."]}}